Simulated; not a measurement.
{"formula": "Nd3CoGaS7", "space_group": "P6_3", "property": "orbital make-up of the electronic states", "method": {"name": "r²SCAN, with Löwdin's projections of the states", "program": "our DFT code", "known_error": "In our tests on 61 crystals, our DFT code and VASP agreed within 0.05 eV on a centre and 1 point on a share nine times in ten, but another choice of orbitals often changes a share by 10 to 60% of itself, and typically moves a centre by 0.1 eV, or by 0.3 for an early metal's d and 0.7 for a metal's p."}, "notes": ["Our DFT code projects the states on free atoms' orbitals, made orthogonal by Löwdin's method, and our own script averages over energy, so counts and shares are approximate.", "A shell's centre is the mean energy of the middle 80% of its filled states, over all its element's atoms, and its marks are the means around their 10% and 90% points. Its count includes its share of the bonds, so a formally empty shell has one too.", "Energies are from the valence-band top, and states are counted down to −12 eV, or −17 for Nd 5d, Ga 4s, Ga 4p and S 3p. A shell may have gaps between its marks, so its centre is a mean and needn't be a level. Weight in a distant band can pull a mark far out, and the centre too.", "The shares of the highest filled and the lowest empty state are means over any states that are degenerate with them. Those within 0.3 eV can differ, since a flatter band nearby can outweigh that state.", "The rest of the states lies in shells that aren't named, such as most elements' outer s, or in no orbital, as between the atoms. Most metals' empty p shells aren't projected on, so their neighbours' counts and shares take in part of that weight.", "The d shell of Nd is wide enough to take in part of the neighbours' states, so its weight in the filled states can be too high.", "The remaining notes are on the crystal's structure and ground state.", "Nd is calculated as trivalent, with its 4f electrons held in the core, so their moment and levels are left out. Its PAW file is pslibrary's, regenerated with an added f projector that was set by agreement with VASP.", "r²SCAN can choose the wrong magnetic order, or give one to a crystal that really has none."], "caution": "The crystal's structure or ground state is in some doubt; see the notes after the results.", "structure": {"cell": {"a": 9.908, "c": 6.2}, "sites": [["Nd", "6c", 0.1545, 0.3762, 0], ["Co", "2a", 0, 0, 0.1854], ["Ga", "2b", "1/3", "2/3", 0.5765], ["S", "2b", "1/3", "2/3", 0.2148], ["S", "6c", 0.0972, 0.2301, 0.4192], ["S", "6c", 0.0922, 0.5697, 0.7244]], "relaxed_in": "r²SCAN", "starting_structure": "a calculated one from the Materials Project"}, "values": {"filled_shells": {"Nd 5d": {"electrons_per_atom": 1.8, "centre_eV": null, "lower_mark_eV": null, "upper_mark_eV": -1.3}, "Co 3d": {"electrons_per_atom": 7.4, "centre_eV": -2.42, "lower_mark_eV": -4.3, "upper_mark_eV": -0.4}, "Ga 4s": {"electrons_per_atom": 0.9, "centre_eV": -7.89, "lower_mark_eV": -13.0, "upper_mark_eV": -4.6}, "Ga 4p": {"electrons_per_atom": 1.7, "centre_eV": null, "lower_mark_eV": null, "upper_mark_eV": -2.0}, "S 3p": {"electrons_per_atom": 4.7, "centre_eV": -2.41, "lower_mark_eV": -4.4, "upper_mark_eV": -0.9}}, "shares_within_0.3_eV_of_the_valence_band_top_percent": {"S 3p": 58, "Co 3d": 35, "Nd 5d": 4, "the rest": 3}, "shares_within_0.3_eV_of_the_conduction_band_bottom_percent": {"Co 3d": 81, "S 3p": 11, "Nd 5d": 5, "the rest": 3}, "shares_of_the_highest_filled_state_percent": {"S 3p": 67, "Co 3d": 24, "Nd 5d": 6, "the rest": 3}, "shares_of_the_lowest_empty_state_percent": {"Co 3d": 82, "S 3p": 11, "Nd 5d": 4, "the rest": 4}}, "ground_state": {"method": "r²SCAN", "program": "our DFT code", "energy_above_hull_meV_per_atom": 11, "magnetic_order_without_4f_moments": "antiferromagnetic", "kind_of_order_is_decided_in_this_method": false}, "notes_on_the_results": {"notes": ["Part of Nd 5d lies far down, among the s bands, which pull its lower mark down to −11.5 eV, and can pull its centre too, which comes out at −3.61 eV, so neither is given as a value.", "Part of Ga 4p lies far down, among the s bands, which pull its lower mark down to −12.1 eV, and can pull its centre too, which comes out at −6.30 eV, so neither is given as a value.", "The remaining notes are on the crystal's structure and ground state.", "In its magnetic order, a distortion shifts atoms by up to 0.02 Å, which is averaged out in the structure that is given.", "Without a U, the gap in r²SCAN of a compound with moments on an open d shell can be several times too narrow."]}, "run_times": {"this_property": ["Our DFT code, r²SCAN single point with density of states, with its SCF unconverged (48 atoms, 45 k-points, 216-point k-mesh for the density of states, spin-polarised): 27 min on 16 vCPUs (AMD EPYC).", "Our DFT code, r²SCAN single point with density of states (48 atoms, 45 k-points, 216-point k-mesh for the density of states, spin-polarised): 23 min on 32 vCPUs (AMD EPYC).", "Together these used 19 vCPU-hours."]}}